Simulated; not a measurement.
{"formula": "YRhPtZn", "space_group": "F-43m", "property": "optical response and colour of a metal", "method": {"name": "r²SCAN", "program": "dft", "known_error": "In our tests on 21 metals, its reflectance near 633 nm missed the measured one by 4 percentage points in the median, but by 19 to 28 in copper, TiN and AuAl₂, and in an earlier test by 38 in VN."}, "notes": ["The spectrum is that of independent particles, without local fields or spin–orbit coupling. The free electrons' damping isn't calculated, but taken as 0.1 eV. The transitions between bands are smeared by 0.1 eV, and their lifetimes, which would smooth peaks and dips, are left out.", "A reflectance is a flat surface's at normal incidence, and the colour is that of its mirror reflection in daylight. They and ε are means over polarisations. The film is free-standing and has that mean ε, and the sunlight is AM1.5G. The sphere is far smaller than the wavelength, and a value for a range is a mean over photon energy.", "The lowest plasmon is taken as the first energy at which ε₁ rises through zero with an ε₂ under 2, or under 5 if that zero is sharp. The strongest peak of energy loss can lie far higher. Over 8 eV ε₁ often grazes zero, so the plasmon can be many eV wide, and another zero could have counted. Its energy hasn't been tested against measurement."], "structure": {"cell": {"a": 6.483}, "sites": [["Y", "4a", 0, 0, 0], ["Rh", "4c", 0.25, 0.25, 0.25], ["Pt", "4d", 0.75, 0.75, 0.75], ["Zn", "4b", 0.5, 0.5, 0.5]], "relaxed_in": "r²SCAN", "starting_structure": "a calculated one from the Alexandria database"}, "values": {"unscreened_plasma_energy_of_free_electrons_eV": 4.76, "lowest_plasmon_eV": 13.42, "interband_onset_eV": null, "reflectance_percent": {"450 nm": 48, "550 nm": 54, "633 nm": 57, "650 nm": 58}, "permittivity_at_633_nm": {"ε1": -5.2, "ε2": 16}, "interband_ε2": {"0.5 eV": 62, "0.75 eV": 39, "1 eV": 42, "1.25 eV": 30, "1.5 eV": 15, "2 eV": 15, "3 eV": 10, "5 eV": 7.3}, "plasmonic_quality_−ε1/ε2_at_633_nm": 0.33, "colour_CIELAB": {"L*": 79, "a*": -1, "b*": 6, "C*": 6}, "sunlight_absorbed_by_an_opaque_piece_percent": 37, "daylight_through_a_10_nm_film_percent": 30, "absorption_of_a_small_sphere_in_water_um2_per_um3": {"400 to 700 nm": 22, "700 to 1350 nm": 5.5}, "mean_interband_ε2_from_800_to_2500_nm": 35}, "ground_state": {"method": "r²SCAN", "program": "dft", "energy_above_hull_meV_per_atom": 119, "magnetic_order": "none"}, "notes_on_the_results": {"notes": ["The mean ε₁ first rises through zero at 3.39 eV, but with an ε₂ of 8.3 that is too damped to count as a plasmon. The lowest zero that is sharp, or has little loss, is the plasmon at 13.42 eV.", "The mean ε₂ of the transitions between bands is already over 1 at 0.3 eV, the lowest energy that is looked at, so no onset is given. A clear window, in which it stays under 1 just above the plasmon, is looked for only where the plasmon lies under 5 eV.", "The absorption of a small sphere of it in water has no strong, clear peak between 0.5 and 5 eV, but rises to 55 μm² per μm³ by 5 eV. The sphere's plasmon needs ε₁ near −3.5 and a small ε₂."]}, "run_times": {"this_property": ["r²SCAN single point with independent-particle optics (4 atoms, 1,024 k-points, 66 bands, k·p interpolation between the k-points): 43 s on 4 vCPUs (Intel Xeon)."]}}